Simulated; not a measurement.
{"formula": "SrSe", "space_group": "P6_3/mmc", "property": "electric field gradients and quadrupole couplings", "method": {"name": "r²SCAN+rVV10", "program": "dft", "known_error": "In our tests on 74 crystals, 83 quadrupole couplings of various elements lay typically 10% from the measured ones, and within 25% four times in five, though small ones can be far off."}, "notes": ["The gradients are for atoms at rest. Vzz is the tensor's principal value of largest size. A coupling is the size of eQVzz/h, for the isotope's tabulated quadrupole moment Q (Stone, IAEA, INDC(NDS)-0833, 2021).", "The remaining notes are on the crystal's structure and ground state.", "The gap in r²SCAN+rVV10 is typically 20 to 30% too narrow, by our tests."], "values": {"sites": {"Sr": {"Vzz_1e21_V_per_m2": -0.86, "asymmetry": 0.0, "Vzz_axis": "along c", "isotope": "87Sr", "quadrupole_coupling_size_MHz": 6.37, "highest_NQR_line_MHz": 1.06}, "Se": {"Vzz_1e21_V_per_m2": 2.47, "asymmetry": 0.0}}}, "structure": {"cell": {"a": 4.329, "c": 7.586}, "sites": [["Sr", "2a", 0, 0, 0], ["Se", "2c", "1/3", "2/3", 0.25]], "relaxed_in": "r²SCAN+rVV10", "starting_structure": "a calculated one from the Alexandria database"}, "ground_state": {"method": "r²SCAN+rVV10", "program": "dft", "energy_above_hull_meV_per_atom": 96, "magnetic_order": "none"}, "notes_on_the_results": {"notes": ["The remaining notes are on the crystal's structure and ground state.", "The crystal lies 96 meV per atom above another structure of this formula, a measured one (COD 9008729) in space group Fm-3m."]}, "run_times": {"this_property": ["r²SCAN+rVV10 single point with electric field gradients (4 atoms, 405 k-points): 5 s on 4 vCPUs (AMD EPYC)."]}}